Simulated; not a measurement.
{"formula": "V12Au3Si", "space_group": "Pmmm", "property": "relaxed structure and formation energy", "method": {"name": "r²SCAN", "program": "our DFT code", "known_error": "On magnetic metals in our tests, it missed measured formation enthalpies by 0.08 eV per atom and volumes by 2% on average. Its competing phases and elements may have used any of our builds. Put on one zero, their energies agreed within 0.13 meV per atom in nine of ten, but about one magnetic run in fifty ended in another state."}, "notes": ["A learned potential took the relaxation's first steps, and DFT finished it. No distortion of lower symmetry was looked for, except any that an order of spins or orbitals brings, so the crystal may be unstable against one.", "The values with spin–orbit coupling rest on a further run, with no atom moved and the spins started along c. All the others leave it out. In our tests on six compounds, our DFT code and VASP differed by 0.01 eV per atom on average in the coupling's effect on the formation energy.", "The hull is built from a list of measured and predicted phases of these elements, in the same method. Most of those were relaxed by a learned potential and then loosely by DFT, which in a few left the potential's cell as it was.", "In our tests the cohesive energies of 22 transition metals missed by 0.4 eV per atom on average, and a compound carries its elements' errors in proportion.", "The states at the Fermi level are averaged over about 0.1 eV.", "A label such as V1 counts that element's sites, in the structure's order.", "The formation energy is relative to bcc V, fcc Au and diamond Si.", "Our list of phases has no other structure of this formula, so none was compared.", "r²SCAN can give a metal moments that are too large, or that the real one lacks, and can choose the wrong order."], "caution": "Some of these results are doubtful; see the notes after them.", "values": {"formation_energy_eV_per_atom": -0.206, "energy_above_hull_meV_per_atom": 12, "cohesive_energy_eV_per_atom": 4.64, "band_gap_eV": 0.0, "states_at_fermi_level_per_eV_per_atom": 1.03, "unenhanced_sommerfeld_coefficient_mJ_per_K2_per_mol_of_atoms": 2.43, "density_g_per_cm3": 9.08, "volume_Å3_per_atom": 14.07, "magnetic_order": "antiferromagnetic", "kind_of_order_is_decided_in_this_method": true, "net_moment_μB_per_formula_unit": 0.0, "formation_energy_with_spin_orbit_eV_per_atom": -0.235, "band_gap_with_spin_orbit_eV": 0.0, "states_at_fermi_level_with_spin_orbit_per_eV_per_atom": 1.04, "dimensions_of_bonding": 3, "is_polar": false, "nearest_neighbours_Å": {"V–V": 2.28, "V–Si": 2.59, "V–Au": 2.69}, "neighbours": {"V1 and V3": "10 V (2 at 2.40 to 2.42 and 8 at 2.96 to 3.06 Å) and 4 Au at 2.69 to 2.71 Å", "V2 and V4": "10 V (2 at 2.28 to 2.53 and 8 at 2.85 to 2.99 Å), 2 Si at 2.68 to 2.69 Å and 2 Au at 2.70 to 2.72 Å", "V5": "10 V (2 at 2.38 to 2.46 and 8 at 2.85 to 3.06 Å), 1 Si at 2.59 Å and 3 Au (2 at 2.71 and 1 at 2.79 Å)", "Au1 and Au2": "12 V at 2.69 to 2.79 Å [distorted icosahedron]", "Si": "12 V (4 at 2.59, 4 at 2.68 and 4 at 2.69 Å) [icosahedron]"}, "lowest_mixture_of_other_formulas": [{"formula": "V3Au", "space_group": "Pm-3n", "share_of_atoms": 0.75, "formation_energy_eV_per_atom": -0.121, "structure_is_from": "the Materials Project"}, {"formula": "V3Si", "space_group": "Pm-3n", "share_of_atoms": 0.25, "formation_energy_eV_per_atom": -0.509, "structure_is_from": "the Materials Project"}], "energy_above_that_mixture_meV_per_atom": 12}, "structure": {"cell": {"a": 4.815, "b": 4.841, "c": 9.658}, "sites": [["V", "2i", 0.2495, 0, 0], ["V", "2j", 0.2627, 0, 0.5], ["V", "2r", 0, 0.5, 0.1243], ["V", "2r", 0, 0.5, 0.375], ["V", "4v", 0.5, 0.2541, 0.2616], ["Au", "1f", 0.5, 0.5, 0], ["Au", "2q", 0, 0, 0.2504], ["Si", "1h", 0.5, 0.5, 0.5]], "relaxed_in": "r²SCAN", "before_relaxation": {"source": "a calculated one from the Alexandria database", "space_group": "Pmmm", "cell": {"a": 4.83, "b": 4.847, "c": 9.666}, "sites": [["V", "2i", 0.2475, 0, 0], ["V", "2j", 0.2611, 0, 0.5], ["V", "2r", 0, 0.5, 0.122], ["V", "2r", 0, 0.5, 0.375], ["V", "4v", 0.5, 0.2548, 0.2627], ["Au", "1f", 0.5, 0.5, 0], ["Au", "2q", 0, 0, 0.2491], ["Si", "1h", 0.5, 0.5, 0.5]]}}, "notes_on_the_results": {"notes": ["The relaxed crystal is itself among the listed phases, one from Alexandria.", "In its magnetic order, a distortion shifts atoms by up to 0.03 Å, which is averaged out in the structure that is given."]}, "run_times": {"relaxation_and_ground_state": ["The learned potential PET-OMat, first guess at the structure, which DFT may not use (16 atoms): 9 s on 4 vCPUs (AMD EPYC).", "Our DFT code, r²SCAN single point, 3 runs (16 atoms): from 26 s to 32 s (both of those: 48 k-points, spin-polarised) on 4 vCPUs, summing to 90 s.", "Our DFT code, r²SCAN single point, 68 runs (spin-polarised): from 10 s (16 atoms, 196 k-points, light settings) to 13 min (32 atoms, 112 k-points, light settings) on 16 vCPUs, summing to 66 min.", "Our DFT code, r²SCAN relaxation, 5 runs (spin-polarised): from 32 s (16 atoms, 180 k-points, 5 steps) to 14 min (32 atoms, 80 k-points, 12 steps) on 16 vCPUs (AMD EPYC), summing to 18 min.", "Our DFT code, r²SCAN single point, 7 runs (spin-polarised, light settings): from 96 s (32 atoms, 96 k-points) to 7.0 min (16 atoms, 196 k-points) on 16 vCPUs, summing to 19 min.", "Our DFT code, r²SCAN single point with band energies (16 atoms, 384 k-points, bands at 289 k-points, spin-polarised): 2.5 min on 16 vCPUs (AMD EPYC).", "Our DFT code, r²SCAN single point with density of states (16 atoms, 72 k-points, 576-point k-mesh for the density of states, spin-polarised): 47 s on 16 vCPUs (AMD EPYC).", "Our DFT code, r²SCAN+SOC single point with density of states (16 atoms, 72 k-points, 576-point k-mesh for the density of states): 2.9 min on 16 vCPUs (AMD EPYC).", "Together these used 29 vCPU-hours."]}}